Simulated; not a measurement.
{"formula": "C20H14F4O4", "space_group": "P-1", "property": "effective masses", "method": {"name": "r²SCAN+rVV10 without spin–orbit coupling or phonons, as the bare bands' conductivity masses, averaged over each edge's carriers at 300 K", "program": "The DFT code and BoltzTraP2 26.3.1"}, "notes": ["A carrier's mass is the harmonic mean over directions.", "The distance to the next band is the least at one k-point, among the states within 0.1 eV of the edge.", "A density-of-states mass gives the effective density of states at 300 K, and can lie under the conductivity mass where a band isn't parabolic.", "Values are capped at 50 mₑ. A heavier mass is only rough, and the interpolation's noise can make it far too light.", "Coordinates of k are in the reciprocal axes of the conventional cell.", "The remaining notes are on the crystal's structure and ground state.", "In a crystal of molecules, the gap in r²SCAN+rVV10 was typically 35 to 45% narrower than by G₀W₀ in our tests."], "structure": {"cell": {"a": 3.679, "b": 9.643, "c": 12.06, "alpha": 72.04, "beta": 80.74, "gamma": 80.54}, "sites": [["C", "2i", -0.0053, 0.481, 0.0629], ["C", "2i", 0.0346, 0.7575, 0.2448], ["C", "2i", 0.0564, 0.1948, 0.5389], ["C", "2i", 0.1323, 0.6727, 0.4508], ["C", "2i", 0.1517, 0.1101, 0.7402], ["C", "2i", 0.1586, 0.3557, 0.1326], ["C", "2i", 0.1734, 0.6535, 0.3401], ["C", "2i", 0.1988, 0.0848, 0.6311], ["C", "2i", 0.2878, 0.9984, 0.8468], ["C", "2i", 0.3716, 0.2338, 0.0928], ["H", "2i", 0.0778, 0.7375, 0.1598], ["H", "2i", 0.0558, 0.9613, 0.913], ["H", "2i", 0.1598, 0.4397, 0.8948], ["H", "2i", 0.1333, 0.3399, 0.2263], ["H", "2i", 0.2442, 0.5906, 0.5247], ["H", "2i", 0.3423, 0.9831, 0.6176], ["H", "2i", 0.4599, 0.0464, 0.8876], ["O", "2i", 0.4266, 0.2237, 0.9931], ["O", "2i", 0.4966, 0.8735, 0.816], ["F", "2i", 0.1013, 0.1719, 0.4323], ["F", "2i", 0.3594, 0.526, 0.325]], "relaxed_in": "r²SCAN+rVV10", "starting_structure": "a measured one from the Crystallography Open Database"}, "values": {"electron_mass_mₑ": 9.0, "electron_masses_by_direction_mₑ": {"at 4° from a": 3.5, "at 5° from b": 23, "normal to the ab plane": "over 50"}, "electron_density_of_states_mass_mₑ": 7.1, "effective_density_of_conduction_states_at_300_K_per_cm3": 4.8e+20, "conduction_bottom_at": "Γ", "distance_to_the_next_conduction_band_eV": 2.11, "hole_mass_mₑ": 4.2, "hole_masses_by_direction_mₑ": {"along a": 1.4, "at 10° from b": "over 50", "at 3° from the normal to the ab plane": "over 50"}, "hole_density_of_states_mass_mₑ": 6.3, "effective_density_of_valence_states_at_300_K_per_cm3": 4e+20, "valence_top_at": "zone-boundary point k = (0, 0.5, 0.5)", "distance_to_the_next_valence_band_eV": 0.05}, "ground_state": {"method": "r²SCAN+rVV10", "program": "dft", "energy_above_hull_meV_per_atom": 296, "magnetic_order": "none"}, "notes_on_the_results": {"notes": ["Electrons, whose edge lies at Γ: 3.45 mₑ at 4° from a, 23.4 at 5° from b and 15000 normal to the ab plane, with a harmonic mean of 9.01. Their density-of-states mass, with all bands and valleys, is 7.12 mₑ. At the edge's own wavevector, the next band lies 2.20 eV higher. Among the states within 0.1 eV of the edge, that vertical distance falls to about 2.11 eV.", "Holes, whose edge lies at the zone-boundary point k = (0, 0.5, 0.5): 1.42 mₑ along a, 81 at 10° from b and 1000 at 3° from the normal to the ab plane, with a harmonic mean of 4.17. Their density-of-states mass, with all bands and valleys, is 6.34 mₑ. At the edge's own wavevector, the next band lies 0.09 eV lower. Among the states within 0.1 eV of the edge, that vertical distance falls to about 0.05 eV.", "The remaining notes are on the crystal's structure and ground state.", "Its volume ends 6% smaller than in the measured structure from which it began. The calculation leaves out thermal and zero-point expansion."], "on_the_method": {"known_error": "We have no test on crystals of molecules or on bands as narrow as its electrons' and holes', whose masses depend strongly on the functional, and whose real carriers often hop as small polarons."}}, "run_times": {"this_property": ["r²SCAN+rVV10 single point with band energies, 5 runs (42 atoms, 30 k-points): from 10 s (bands at 1 k-point) to 70 s (bands at 320 k-points) on 16 vCPUs (Intel Xeon), summing to 3.3 min.", "BoltzTraP2, band interpolation and Boltzmann transport (42 atoms, 4 bands, 225 irreducible k-points): 3 s on 4 vCPUs (Intel Xeon).", "Together these used 53 vCPU-minutes."]}}